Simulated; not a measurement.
{"formula": "CaMg2MnS4", "space_group": "I4/mmm", "property": "altermagnetism and spin splitting", "method": {"name": "r²SCAN", "program": "dft", "known_error": "Its classing of a given order agreed with a second analysis for all 137 antiferromagnets in our tests, so it is as sure as the calculated order and structure."}, "notes": ["The remaining notes are on the crystal's structure and ground state.", "r²SCAN can choose the wrong magnetic order, or give one to a crystal that really has none."], "caution": "The crystal's structure or ground state is in some doubt; see the notes after the results.", "values": {"is_altermagnet": false, "largest_spin_moment_within_a_sphere_μB": 4.31}, "structure": {"cell": {"a": 5.374, "c": 10.542}, "sites": [["Ca", "2a", 0, 0, 0], ["Mg", "4d", 0, 0.5, 0.25], ["Mn", "2b", 0, 0, 0.5], ["S", "4c", 0, 0.5, 0], ["S", "4e", 0, 0, 0.2623]], "relaxed_in": "r²SCAN", "starting_structure": "a calculated one from the Alexandria database"}, "ground_state": {"method": "r²SCAN", "program": "dft", "energy_above_hull_meV_per_atom": 61, "magnetic_order": "antiferromagnetic"}, "notes_on_the_results": {"notes": ["In the calculated order, spins are opposed in all of the Mn–Mn pairs at 5.37 Å and in half at 6.50 Å. The real crystal's pattern can be another.", "It isn't an altermagnet, since a translation takes one spin's atoms to the other's, which makes the two spins' bands the same at every k-point. None of the orders that were searched is one.", "The remaining notes are on the crystal's structure and ground state.", "Without a U, the gap in r²SCAN of a compound with moments on an open d shell can be several times too narrow."]}}